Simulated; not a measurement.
{"material": "LaAl₀.₂₅Sc₀.₇₅O₃/Sr₀.₅Pb₀.₅HfO₃ on Sr₀.₅Pb₀.₅HfO₃(001)", "family": "junctions of perovskite oxides", "design": {"substrate": "Sr0.5Pb0.5HfO3", "face": "001", "first": "LaAl0.25Sc0.75O3", "second": "Sr0.5Pb0.5HfO3"}, "junction": "LaAl₀.₂₅Sc₀.₇₅O₃/Sr₀.₅Pb₀.₅HfO₃ on Sr₀.₅Pb₀.₅HfO₃(001)", "structure": "perovskite", "substrate": "Sr₀.₅Pb₀.₅HfO₃", "face": "(001)", "method": {"program": "dft", "version": "0.2.0 for most permittivities and relaxations of superlattices", "settings": "PAW at 520 eV. Each layer is relaxed in r²SCAN as a strained bulk crystal. Its band edges are those of a dielectric-dependent hybrid, which is PBE0 with its share of exact exchange set once to the inverse of the layer's electronic permittivity in r²SCAN. r²SCAN adds the shifts from a finer k-mesh and from spin–orbit coupling. The potentials at the atoms of an r²SCAN superlattice line up the two layers, whose middles are held while the interfaces relax, and the barriers are the mean of its two interfaces'."}, "check_against_measurements": {"summary": "The barrier for holes was compared with five measured junctions (Schafranek et al., 2011; Treske et al., 2015; Baniecki et al., 2017; Kim et al., 2019; Hoffmann et al., 2026), which are too few for a verdict. Two of the five are photoemission values that their authors think 0.3 and 0.4 eV too small, and two more junctions were left out since laboratories disagree. Its mean error was 0.58 eV in a value, more than the measured values' mean size of 0.34 eV, and 0.43 eV in a change between two junctions, which beats predicting no change (0.73 eV) only through one of the five. Two barriers calculated as 1.1 eV were measured as 0.16 and 0.30 eV, and one calculated as −0.54 eV as 0.15 eV. HSE06, which hadn't been chosen beforehand, did better on the same five, with 0.37 eV in a value and 0.16 eV in a change. The barrier for electrons did worse than predicting no change, with a mean error of 1.2 eV on six junctions, whose values were derived from valence offsets and gaps, or from tunnelling fits that their authors call underestimates (Kim et al., 2017 and 2019; Cho et al., 2021). Alloys and the gaps are unchecked.", "properties": {"barrier for holes": {"bar": "missed, with too few cases, an error in a change of 0.43 eV, against a bar of 0.35 and 0.73 for predicting no change, and an error in a value of 0.58 eV, against a bar of 0.17", "least_change_taken_as_resolved": "0.75 eV"}}, "failed": {"barrier for electrons": "an error in a change of 0.83 eV, against a bar of 0.13 and 0.27 for predicting no change"}}, "warnings": "An alloy is one small ordered cell, the interfaces are undoped, and the atoms don't vibrate. Whether a layer could be grown, or would relax its strain, separate or take another structure, is untested. Each bulk layer keeps a centre of inversion, so a ferroelectric is calculated unpolarised. The superlattice's free planes can polarise. In five junctions with a titanate, barring their moves in the plane changed the r²SCAN line-up by up to 0.05 eV. Relaxed in the DFT code's r²SCAN, eleven alloys' lattice constants lay from 0.1% below to 0.8% above the interpolated ones, so an alloy's strains can be out by that much. Two B cations in equal amounts are in rock-salt order, whose gap may be far from a random alloy's. The layers share an AO plane at one interface and a BO₂ plane at the other, and the barriers are the mean of the two. Those planes leave no charge even where the cations' valences differ, so any electron gas is left out.", "definitions": "The barrier for electrons is the second layer's conduction edge less the first's, and that for holes is the first's valence edge less the second's. Of the four methods, the last is the result, and the only one that the check against measurements speaks of. The substrate only sets the lattice in the plane. Strain is positive under tension, against a lattice that in an alloy is interpolated linearly between calculated ones.", "barriers_from_the_first_layer_into_the_second_eV": {"r²SCAN": {"electrons": -0.141, "holes": -0.401}, "HSE06": {"electrons": -0.599, "holes": -0.661}, "dielectric-dependent hybrid": {"electrons": -0.611, "holes": -0.707}, "that hybrid with spin–orbit coupling": {"electrons": -1.194, "holes": -0.703}}, "calculated_alignment": "straddling (type I)", "layers": [{"material": "LaAl₀.₂₅Sc₀.₇₅O₃", "is_an_ordered_model_of_an_alloy": true, "strains_along_the_cell_vectors_in_the_plane_percent": [2.78, 2.78], "principal_strains_in_the_plane_percent": [2.78, 2.78], "strain_along_the_growth_percent": -1.84, "mean_bonds_A": {"Al–O": 1.985, "Sc–O": 2.115}, "mean_B_O_B_angles_degrees": {"in the plane": 153.0, "across the plane": 148.9}, "electronic_permittivity_r2scan": 4.57, "share_of_exact_exchange": 0.219, "orbitals_of_the_edges_r2scan": {"valence": {"O 2p": 0.976, "La 5p": 0.008, "La 5d": 0.006, "La 4f": 0.006}, "conduction": {"O 2p": 0.029, "Sc 3d": 0.553, "La 5d": 0.116, "La 4f": 0.3}}, "gap_eV": {"r²SCAN": 4.403, "HSE06": 5.735, "dielectric-dependent hybrid": 6.17, "that hybrid with spin–orbit coupling": 6.168}, "structure_before_relaxing_A": {"symbols": ["O", "O", "O", "O", "O", "O", "O", "O", "O", "O", "O", "O", "Al", "Sc", "Sc", "Sc", "La", "La", "La", "La"], "cell": [[5.797, 0.0, 0.0], [0.0, 5.797, 0.0], [0.0, 0.0, 7.846664]], "positions": [[1.304325, 1.594175, -0.196146], [4.202825, 1.304325, 0.196146], [1.594175, 4.492675, -0.196146], [4.492675, 4.202825, 0.196146], [0.28988, 0.0, 1.961666], [2.60862, 2.8985, 1.961666], [1.304325, 1.594175, 4.119478], [4.202825, 1.304325, 3.727186], [1.594175, 4.492675, 4.119478], [4.492675, 4.202825, 3.727186], [-0.28988, 0.0, 5.884998], [3.18838, 2.8985, 5.884998], [0.0, 0.0, 0.0], [2.8985, 2.8985, 0.0], [0.0, 0.0, 3.923332], [2.8985, 2.8985, 3.923332], [2.8985, 0.0, 1.961666], [0.0, 2.8985, 1.961666], [2.8985, 0.0, 5.884998], [0.0, 2.8985, 5.884998]]}, "structure_after_relaxing_A": {"symbols": ["O", "O", "O", "O", "O", "O", "O", "O", "O", "O", "O", "O", "Al", "Sc", "Sc", "Sc", "La", "La", "La", "La"], "cell": [[5.797, 0.0, 0.0], [0.0, 5.797, 0.0], [-0.004444, -0.031854, 7.830409]], "positions": [[1.217807, 1.553559, 7.480378], [4.236431, 1.209081, 0.360303], [1.556124, 4.556065, 7.470106], [4.574749, 4.211587, 0.350031], [0.495047, 0.129633, 1.847443], [2.352459, 3.070097, 1.948224], [1.159164, 1.721661, 4.262008], [4.062794, 1.136778, 3.53572], [1.729761, 4.628368, 4.29469], [4.633392, 4.043485, 3.568401], [5.297508, -0.161487, 5.982966], [3.440096, 2.695049, 5.882186], [-0.0, -0.0, 0.0], [2.8985, 2.8985, -0.0], [-0.002222, -0.015927, 3.915205], [2.896278, 2.882573, 3.915205], [2.928693, -0.215615, 1.915061], [-0.031118, 2.650995, 1.916415], [2.863863, 0.183761, 5.915348], [0.026674, 3.114152, 5.913995]]}}, {"material": "Sr₀.₅Pb₀.₅HfO₃", "is_an_ordered_model_of_an_alloy": true, "strains_along_the_cell_vectors_in_the_plane_percent": [0.0, 0.0], "principal_strains_in_the_plane_percent": [0.0, 0.0], "strain_along_the_growth_percent": -0.05, "mean_bonds_A": {"Hf–O": 2.086}, "mean_B_O_B_angles_degrees": {"in the plane": 158.7, "across the plane": 158.4}, "electronic_permittivity_r2scan": 4.86, "share_of_exact_exchange": 0.206, "orbitals_of_the_edges_r2scan": {"valence": {"O 2p": 0.768, "Pb 6s": 0.224}, "conduction": {"O 2s": 0.108, "O 2p": 0.122, "Hf 5s": 0.006, "Hf 6s": 0.013, "Hf 5d": 0.086, "Sr 5s": 0.081, "Pb 6p": 0.578}}, "gap_eV": {"r²SCAN": 3.861, "HSE06": 4.475, "dielectric-dependent hybrid": 4.852, "that hybrid with spin–orbit coupling": 4.271}, "structure_before_relaxing_A": {"symbols": ["O", "O", "O", "O", "O", "O", "O", "O", "O", "O", "O", "O", "Hf", "Hf", "Hf", "Hf", "Sr", "Pb", "Sr", "Pb"], "cell": [[5.797, 0.0, 0.0], [0.0, 5.797, 0.0], [0.0, 0.0, 8.198]], "positions": [[1.304325, 1.594175, -0.204955], [4.202825, 1.304325, 0.204955], [1.594175, 4.492675, -0.204955], [4.492675, 4.202825, 0.204955], [0.289843, 0.0, 2.0495], [2.608657, 2.8985, 2.0495], [1.304325, 1.594175, 4.303955], [4.202825, 1.304325, 3.894045], [1.594175, 4.492675, 4.303955], [4.492675, 4.202825, 3.894045], [-0.289843, 0.0, 6.1485], [3.188343, 2.8985, 6.1485], [0.0, 0.0, 0.0], [2.8985, 2.8985, 0.0], [0.0, 0.0, 4.099], [2.8985, 2.8985, 4.099], [2.8985, 0.0, 2.0495], [0.0, 2.8985, 2.0495], [2.8985, 0.0, 6.1485], [0.0, 2.8985, 6.1485]]}, "structure_after_relaxing_A": {"symbols": ["O", "O", "O", "O", "O", "O", "O", "O", "O", "O", "O", "O", "Hf", "Hf", "Hf", "Hf", "Sr", "Pb", "Sr", "Pb"], "cell": [[5.797, 0.0, 0.0], [0.0, 5.797, 0.0], [0.0, 0.0, 8.193781]], "positions": [[1.29535, 1.6045, 7.865291], [4.149808, 1.253161, 0.254018], [1.647192, 4.543839, 7.939763], [4.50165, 4.1925, 0.32849], [0.390704, 0.072312, 2.048445], [2.514724, 2.939363, 2.048445], [1.29535, 1.6045, 4.425381], [4.149808, 1.253161, 3.842872], [1.647192, 4.543839, 4.350909], [4.50165, 4.1925, 3.7684], [5.406296, -0.072312, 6.145336], [3.282276, 2.857637, 6.145336], [0.0, -0.0, 0.0], [2.8985, 2.8985, 0.0], [0.0, -0.0, 4.096891], [2.8985, 2.8985, 4.096891], [2.922827, -0.126492, 2.048445], [-0.047372, 2.822474, 2.048445], [2.874173, 0.126492, 6.145336], [0.047372, 2.974526, 6.145336]]}}], "superlattice": {"thicknesses_A": {"LaAl₀.₂₅Sc₀.₇₅O₃": 21.5, "Sr₀.₅Pb₀.₅HfO₃": 26.6}, "atoms_held": [1, 3, 6, 8, 11, 14, 17, 20, 23, 26, 29, 31, 34, 36, 39, 42, 45, 48, 51, 53, 56, 59, 63, 66, 70, 73, 76, 79, 82, 85, 89, 92, 95, 98, 102, 105, 108, 111, 115, 118], "structure_before_relaxing_A": {"symbols": ["O", "O", "O", "O", "O", "O", "O", "O", "O", "O", "O", "O", "O", "O", "O", "O", "O", "O", "O", "O", "O", "O", "O", "O", "O", "O", "O", "O", "O", "O", "O", "O", "O", "Al", "Al", "Al", "Sc", "Sc", "Sc", "Sc", "Sc", "Sc", "Sc", "Sc", "La", "La", "La", "La", "La", "La", "La", "La", "La", "La", "La", "O", "O", "O", "O", "O", "O", "O", "O", "O", "O", "O", "O", "O", "O", "O", "O", "O", "O", "O", "O", "O", "O", "O", "O", "O", "O", "O", "O", "O", "O", "O", "O", "O", "O", "O", "O", "O", "O", "O", "Hf", "Hf", "Hf", "Hf", "Hf", "Hf", "Hf", "Hf", "Hf", "Hf", "Hf", "Hf", "Hf", "Sr", "Sr", "Sr", "Pb", "Pb", "Pb", "Sr", "Sr", "Sr", "Sr", "Pb", "Pb", "Pb"], "cell": [[5.797, 0.0, 0.0], [0.0, 5.797, 0.0], [-0.012221, -0.087598, 48.163413]], "positions": [[1.21003, 1.497814, 47.813382], [1.217807, 1.553559, 7.480378], [1.213363, 1.521705, 15.310787], [4.231987, 1.177227, 8.190712], [4.227543, 1.145373, 16.021121], [1.548347, 4.50032, 47.80311], [1.556124, 4.556065, 7.470106], [1.55168, 4.524211, 15.300515], [4.570305, 4.179733, 8.18044], [4.565861, 4.147879, 16.010849], [0.495047, 0.129633, 1.847443], [0.490603, 0.097779, 9.677852], [0.486159, 0.065925, 17.508261], [2.352459, 3.070097, 1.948224], [2.348015, 3.038243, 9.778633], [2.343571, 3.006389, 17.609042], [1.159164, 1.721661, 4.262008], [1.15472, 1.689807, 12.092417], [1.150276, 1.657953, 19.922826], [4.062794, 1.136778, 3.53572], [4.05835, 1.104924, 11.366129], [4.053906, 1.07307, 19.196538], [1.729761, 4.628368, 4.29469], [1.725317, 4.596514, 12.125099], [1.720873, 4.56466, 19.955508], [4.633392, 4.043485, 3.568401], [4.628948, 4.011631, 11.39881], [4.624504, 3.979777, 19.229219], [5.297508, 5.635513, 5.982966], [5.293064, 5.603659, 13.813375], [3.440096, 2.695049, 5.882186], [3.435652, 2.663195, 13.712595], [3.431208, 2.631341, 21.543004], [0.0, -0.0, -0.0], [5.792556, 5.765146, 7.830409], [5.788112, 5.733292, 15.660818], [2.894056, 2.866646, 7.830409], [2.889612, 2.834792, 15.660818], [5.794778, 5.781073, 3.915205], [5.790334, 5.749219, 11.745614], [5.78589, 5.717365, 19.576023], [2.896278, 2.882573, 3.915205], [2.891834, 2.850719, 11.745614], [2.88739, 2.818865, 19.576023], [2.928693, 5.581385, 1.915061], [2.924249, 5.549531, 9.74547], [2.919805, 5.517677, 17.575879], [5.765882, 2.650995, 1.916415], [5.761438, 2.619141, 9.746824], [5.756994, 2.587287, 17.577233], [2.863863, 0.183761, 5.915348], [2.859419, 0.151907, 13.745757], [0.026674, 3.114152, 5.913995], [0.02223, 3.082298, 13.744404], [0.017786, 3.050444, 21.574813], [1.283129, 1.516902, 23.25358], [1.283129, 1.516902, 31.447361], [1.283129, 1.516902, 39.641142], [4.137587, 1.165562, 23.836088], [4.137587, 1.165562, 32.029869], [4.137587, 1.165562, 40.22365], [4.149808, 1.253161, 0.254018], [1.634971, 4.45624, 23.328052], [1.634971, 4.45624, 31.521833], [1.634971, 4.45624, 39.715614], [4.489429, 4.104901, 23.91056], [4.489429, 4.104901, 32.104341], [4.489429, 4.104901, 40.298122], [4.50165, 4.1925, 0.32849], [0.378483, -0.015287, 25.630515], [0.378483, -0.015287, 33.824296], [0.378483, -0.015287, 42.018077], [2.502503, 2.851765, 25.630515], [2.502503, 2.851765, 33.824296], [2.502503, 2.851765, 42.018077], [1.283129, 1.516902, 28.007451], [1.283129, 1.516902, 36.201232], [1.283129, 1.516902, 44.395013], [4.137587, 1.165562, 27.424942], [4.137587, 1.165562, 35.618723], [4.137587, 1.165562, 43.812504], [1.634971, 4.45624, 27.932979], [1.634971, 4.45624, 36.12676], [1.634971, 4.45624, 44.320541], [4.489429, 4.104901, 27.35047], [4.489429, 4.104901, 35.544251], [4.489429, 4.104901, 43.738032], [5.394075, 5.63709, 21.533625], [5.394075, 5.63709, 29.727406], [5.394075, 5.63709, 37.921187], [5.394075, 5.63709, 46.114968], [3.270055, 2.770038, 29.727406], [3.270055, 2.770038, 37.921187], [3.270055, 2.770038, 46.114968], [5.784779, 5.709402, 23.58207], [5.784779, 5.709402, 31.775851], [5.784779, 5.709402, 39.969632], [2.886279, 2.810902, 23.58207], [2.886279, 2.810902, 31.775851], [2.886279, 2.810902, 39.969632], [2.8985, 2.8985, -0.0], [5.784779, 5.709402, 27.678961], [5.784779, 5.709401, 35.872742], [5.784779, 5.709402, 44.066523], [2.886279, 2.810902, 27.678961], [2.886279, 2.810902, 35.872742], [2.886279, 2.810902, 44.066523], [2.910606, 5.582909, 25.630515], [2.910606, 5.582909, 33.824296], [2.910606, 5.58291, 42.018077], [5.737407, 2.734876, 25.630515], [5.737407, 2.734876, 33.824296], [5.737407, 2.734876, 42.018077], [2.861952, 0.038893, 21.533625], [2.861952, 0.038893, 29.727406], [2.861952, 0.038893, 37.921187], [2.861952, 0.038893, 46.114968], [0.035151, 2.886927, 29.727406], [0.035151, 2.886928, 37.921187], [0.035151, 2.886928, 46.114968]]}, "structure_after_relaxing_A": {"symbols": ["O", "O", "O", "O", "O", "O", "O", "O", "O", "O", "O", "O", "O", "O", "O", "O", "O", "O", "O", "O", "O", "O", "O", "O", "O", "O", "O", "O", "O", "O", "O", "O", "O", "Al", "Al", "Al", "Sc", "Sc", "Sc", "Sc", "Sc", "Sc", "Sc", "Sc", "La", "La", "La", "La", "La", "La", "La", "La", "La", "La", "La", "O", "O", "O", "O", "O", "O", "O", "O", "O", "O", "O", "O", "O", "O", "O", "O", "O", "O", "O", "O", "O", "O", "O", "O", "O", "O", "O", "O", "O", "O", "O", "O", "O", "O", "O", "O", "O", "O", "O", "Hf", "Hf", "Hf", "Hf", "Hf", "Hf", "Hf", "Hf", "Hf", "Hf", "Hf", "Hf", "Hf", "Sr", "Sr", "Sr", "Pb", "Pb", "Pb", "Sr", "Sr", "Sr", "Sr", "Pb", "Pb", "Pb"], "cell": [[5.797, 0.0, 0.0], [0.0, 5.797, 0.0], [-0.012221, -0.087598, 48.163413]], "positions": [[1.488014, 1.193134, 47.963399], [1.217807, 1.553559, 7.480378], [1.208735, 1.523895, 15.297992], [4.231987, 1.177227, 8.190712], [4.223452, 1.142166, 16.011733], [1.387043, 4.222884, 47.926359], [1.556124, 4.556065, 7.470106], [1.550933, 4.523205, 15.29567], [4.570305, 4.179733, 8.18044], [4.561318, 4.14941, 16.007623], [0.431385, 0.028867, 1.849246], [0.490603, 0.097779, 9.677852], [0.486433, 0.067919, 17.487207], [2.425753, 3.007561, 1.91897], [2.348015, 3.038243, 9.778633], [2.346861, 2.98801, 17.602775], [1.129772, 1.740141, 4.20744], [1.15472, 1.689807, 12.092417], [1.122185, 1.660815, 19.897194], [4.013, 1.081729, 3.533935], [4.05835, 1.104924, 11.366129], [4.067636, 1.107659, 19.170725], [1.754369, 4.634911, 4.242664], [1.725317, 4.596514, 12.125099], [1.621105, 4.479752, 19.906752], [4.676329, 3.981741, 3.579171], [4.628948, 4.011631, 11.39881], [4.58126, 3.994934, 19.216608], [5.301691, 5.630271, 5.973284], [5.293064, 5.603659, 13.813375], [3.431201, 2.685006, 5.873014], [3.435652, 2.663195, 13.712595], [3.415713, 2.717199, 21.608252], [0.047416, -0.047036, -0.02739], [5.792556, 5.765146, 7.830409], [5.786972, 5.739475, 15.651854], [2.894056, 2.866646, 7.830409], [2.886226, 2.833139, 15.660101], [5.778284, 5.78401, 3.891971], [5.790334, 5.749219, 11.745614], [5.786958, 5.719609, 19.527433], [2.910667, 2.872053, 3.909096], [2.891834, 2.850719, 11.745614], [2.866616, 2.812121, 19.577238], [2.87842, 5.610141, 1.86407], [2.924249, 5.549531, 9.74547], [2.924987, 5.515814, 17.576696], [5.803228, 2.741564, 1.880281], [5.761438, 2.619141, 9.746824], [5.750491, 2.599415, 17.571179], [2.864448, 0.176045, 5.904579], [2.859419, 0.151907, 13.745757], [0.0269, 3.112365, 5.903937], [0.02223, 3.082298, 13.744404], [0.019834, 3.079058, 21.459527], [1.22425, 1.568178, 23.19419], [1.283129, 1.516902, 31.447361], [1.290467, 1.505928, 39.674425], [4.088633, 1.135584, 23.894219], [4.137587, 1.165562, 32.029869], [4.123173, 1.16133, 40.212548], [4.390086, 1.326508, 0.287538], [1.570207, 4.40949, 23.243295], [1.634971, 4.45624, 31.521833], [1.60874, 4.442041, 39.70409], [4.504102, 4.078517, 23.900972], [4.489429, 4.104901, 32.104341], [4.477308, 4.118424, 40.27192], [4.399586, 4.296179, 0.322277], [0.392789, -0.170699, 25.637071], [0.378483, -0.015287, 33.824296], [0.342307, -0.231921, 42.058362], [2.513963, 2.901226, 25.642515], [2.502503, 2.851765, 33.824296], [2.529041, 2.843686, 42.021773], [1.318148, 1.482895, 28.00481], [1.283129, 1.516902, 36.201232], [1.662427, 1.115661, 44.309008], [4.143768, 1.168038, 27.438334], [4.137587, 1.165562, 35.618723], [4.429385, 1.424766, 43.832904], [1.608576, 4.426162, 27.975638], [1.634971, 4.45624, 36.12676], [1.290938, 4.086171, 44.365692], [4.47635, 4.120309, 27.366385], [4.489429, 4.104901, 35.544251], [4.205689, 4.376068, 43.840462], [5.328137, 5.537853, 21.599839], [5.390554, 5.600598, 29.729738], [5.394075, 5.63709, 37.921187], [5.472747, 5.536844, 46.241462], [3.283285, 2.776464, 29.733194], [3.270055, 2.770038, 37.921187], [3.201102, 2.890862, 46.103431], [5.761084, 5.776136, 23.58754], [5.784779, 5.709402, 31.775851], [5.772253, 5.748438, 39.978017], [2.877569, 2.816325, 23.590678], [2.886279, 2.810902, 31.775851], [2.888138, 2.832189, 39.970441], [2.906472, 2.775923, -0.08282], [5.787736, 5.743128, 27.689673], [5.784779, 5.709401, 35.872742], [5.788427, 5.757177, 44.146934], [2.883044, 2.810884, 27.6922], [2.886279, 2.810902, 35.872742], [2.887866, 2.772644, 44.054918], [2.914213, 5.586421, 25.67553], [2.910606, 5.582909, 33.824296], [2.898446, 5.709769, 42.053196], [5.731887, 2.934992, 25.644348], [5.737407, 2.734876, 33.824296], [5.764472, 3.049155, 42.083089], [2.847363, 0.098799, 21.506049], [2.861957, 0.040106, 29.737676], [2.861952, 0.038893, 37.921187], [2.872693, -0.203021, 46.143586], [0.03262, 2.944599, 29.737934], [0.035151, 2.886928, 37.921187], [0.038134, 3.087447, 46.195519]]}}, "run_times": ["r²SCAN relaxation of a strained layer in the DFT code, 4 runs (20 atoms): 53 to 105 s each on 16 vCPUs (AMD EPYC, Intel Xeon).", "r²SCAN bands and permittivity of a strained layer in the DFT code, 2 runs (20 atoms): 145 to 179 s each on 16 vCPUs (Intel Xeon).", "r²SCAN, HSE06, dielectric-dependent hybrid and spin–orbit levels of a strained layer in the DFT code, 2 runs (20 atoms): 173 to 188 s each on 16 vCPUs (AMD EPYC).", "r²SCAN relaxation of the superlattice (120 atoms): 375 s on 16 vCPUs (Intel Xeon)."]}